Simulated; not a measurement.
{"formula": "RbP3O8", "space_group": "P-3", "property": "spin–orbit splittings at the band edges", "method": {"name": "r²SCAN with spin–orbit coupling", "program": "dft", "known_error": "In our tests on 11 semiconductors with no atom heavier than tellurium, r²SCAN's split-off energies were typically 5% under the measured ones (in Carrier and Wei, arXiv:cond-mat/0403409), while its gaps are usually too narrow, and its spin splittings have had only one test against measurement (Sakano et al., arXiv:1205.3005)."}, "notes": ["The bands, and so the gap, were made self-consistent with spin–orbit coupling, with no atom moved.", "The crystal has an inversion, which with time reversal keeps every level twofold, so no band's spins are split.", "The remaining notes are on the crystal's structure and ground state.", "The gap in r²SCAN is typically 20 to 30% too narrow, by our tests."], "structure": {"cell": {"a": 4.534, "c": 8.762}, "sites": [["Rb", "1a", 0, 0, 0], ["P", "1b", 0, 0, 0.5], ["P", "2d", "1/3", "2/3", 0.3222], ["O", "2d", "1/3", "2/3", 0.1536], ["O", "6g", 0.0449, 0.3216, 0.3866]], "relaxed_in": "r²SCAN", "starting_structure": "a calculated one from the Open Quantum Materials Database"}, "values": {"r²SCAN_gap_without_the_coupling_eV": 6.01, "r²SCAN_gap_with_the_coupling_eV": 6.0, "valence_top_at": "A", "conduction_bottom_at": "Γ", "valence_spin_splitting_meV": 0, "valence_spin_splitting_coefficient_α_eV_Å": 0, "conduction_spin_splitting_meV": 0, "conduction_spin_splitting_coefficient_α_eV_Å": 0}, "ground_state": {"method": "r²SCAN", "program": "dft", "energy_above_hull_meV_per_atom": 0, "magnetic_order": "none"}, "notes_on_the_results": {"notes": ["Without the coupling, neither edge is a threefold level that lies clear of the other bands, so no split-off energy is given."]}, "run_times": {"this_property": ["r²SCAN+SOC single point with band energies (12 atoms, 75 k-points, with a search for the band edges over many further k-points): 7 s on 16 vCPUs (AMD EPYC)."]}}